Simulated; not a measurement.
{"material": "amorphous Si₇₄Ba₂₆ oxide", "nominal_atomic_percent": {"Ba": 9.49, "O": 63.5, "Si": 27.01}, "how_its_cells_were_made": "The learned potential PET-MAD-S 1.6 cooled 6 melts of about 100 atoms (starting temperature 3900 to 4400 K) at 85 to 96 K/ps, with its pressure corrected to DFT's, to 45% of their starting temperature, and then to 300 K in a few ps. VASP, in r²SCAN+rVV10 without spin, then relaxed each glass's atoms and volume at 0 K. Springs kept the hot anions from pairing. So fast a quench leaves more disorder than a real glass has, and the composition may really crystallise or unmix.", "cell": "Number 2 of 6. One cell's values scatter about the glass's.", "atoms_in_the_cell": {"Ba": 10, "O": 64, "Si": 27}, "structure": {"method": "A learned potential's quench, last relaxed in r²SCAN+rVV10 by our DFT code.", "cubic_cell_side_angstrom": 11.511, "positions_angstrom": {"Ba": [[8.48, 7.69, 3.63], [6.92, 4.35, 6.98], [9.25, 0.53, 9.39], [2.4, 3.35, 8.97], [1.09, 3.23, 5.41], [4.44, 7.52, 8.5], [5.71, 4.99, 2.92], [1.77, 11.22, 10.25], [11.18, 6.76, 7.52], [7.34, 8.75, 11.26]], "O": [[1.6, 8.25, 5.64], [10.96, 5.95, 1.61], [5.36, 3.51, 4.89], [8.56, 11.25, 0.51], [6.04, 2.84, 10.52], [10.93, 1.53, 6.98], [1.61, 0.86, 3.03], [5.96, 7.34, 3.99], [7.72, 8.78, 6.32], [1.16, 6.78, 3.46], [4.8, 10.75, 7.09], [7.67, 1.74, 1.94], [10.78, 10.5, 10.98], [5.14, 1.79, 6.82], [3.85, 6.94, 1.41], [6.14, 0.52, 0.07], [2.22, 8.67, 0.36], [0.52, 10.68, 6.37], [8.55, 6.41, 7.45], [10.86, 11.36, 1.97], [6.57, 10.75, 2.21], [3.2, 3.52, 6.59], [3.12, 2.85, 2.43], [9.54, 3.18, 3.1], [0.27, 7.0, 10.81], [4.25, 0.49, 2.52], [10.97, 0.68, 4.49], [9.86, 2.41, 0.54], [6.87, 8.09, 8.87], [0.9, 4.17, 2.92], [9.34, 6.08, 11.11], [3.39, 1.7, 4.76], [4.74, 4.84, 0.14], [10.5, 5.39, 4.14], [4.78, 8.73, 11.15], [9.41, 11.02, 6.44], [0.01, 1.86, 10.02], [2.98, 0.89, 8.2], [4.83, 4.74, 9.01], [4.47, 8.55, 5.96], [0.77, 10.02, 3.81], [2.29, 4.83, 0.9], [1.35, 5.71, 5.87], [3.67, 1.6, 10.9], [5.49, 0.66, 9.15], [11.33, 4.39, 10.98], [1.77, 8.52, 9.21], [7.92, 4.99, 4.33], [7.03, 5.24, 10.47], [2.86, 10.5, 5.27], [8.06, 4.19, 1.16], [5.44, 6.3, 6.46], [9.49, 9.06, 1.5], [11.36, 4.01, 7.67], [3.53, 6.62, 4.56], [5.3, 10.5, 4.41], [2.8, 6.46, 10.53], [8.9, 2.76, 8.21], [7.32, 6.65, 1.23], [4.17, 9.45, 2.17], [9.35, 8.89, 8.07], [0.99, 2.53, 0.84], [10.24, 8.62, 5.49], [9.65, 3.46, 5.74]], "Si": [[4.97, 7.16, 5.21], [4.51, 0.67, 7.83], [4.31, 2.72, 5.75], [5.64, 4.4, 10.33], [10.88, 5.86, 0.0], [3.82, 8.51, 0.88], [10.04, 10.41, 0.88], [5.06, 10.63, 2.83], [9.26, 9.37, 6.47], [10.82, 0.22, 6.05], [1.4, 9.8, 5.29], [3.13, 1.41, 3.21], [0.14, 5.62, 3.03], [3.45, 5.78, 0.35], [7.24, 0.36, 1.21], [9.31, 4.24, 4.35], [0.28, 11.46, 3.26], [8.82, 2.87, 1.69], [1.84, 3.54, 1.74], [11.27, 2.77, 11.29], [7.93, 5.56, 0.27], [1.96, 6.8, 4.91], [7.96, 7.86, 7.74], [1.71, 7.75, 10.58], [4.37, 10.11, 5.68], [10.16, 3.04, 7.29], [5.2, 1.43, 10.57]]}}, "density": {"method": "The volume that VASP's r²SCAN+rVV10 gave after the learned potential's quench.", "known_error": "It was 4% from the measured density (root mean square) in 45 oxide glasses and dense films.", "g_per_cm3": 3.43}, "thermal_conductivity": {"method": "Calculated by the harmonic theory of Allen and Feldman, in r²SCAN+rVV10 without spin, by our plane-wave PAW DFT code. That relaxed the cell's atoms again at its volume, to 0.003 eV/Å, and found its force constants by perturbation theory, at 500 eV and Γ. They were interpolated to 4×4×4 wavevectors, with the long-ranged forces of the Born charges. A mode's diffusivity sums its couplings to the others by the heat flux, and we gave that sum's delta function a Gaussian's standard deviation of 1.3 meV, which is four spacings of the lower half of the modes. The modes have Bose–Einstein statistics, and the structure is frozen at every temperature. Anharmonicity, the long free paths of sound waves, any electrons' heat and a film's interfaces are left out.", "known_error": "It usually reads low, and it failed its check on films. For about 55 bulk oxide glasses at room temperature, it gave a median 0.8 of the measured value, and 0.65 to 1.1 for eight in ten. About a quarter of those were measured as diffusivities, which we multiplied by our own heat capacities. For 19 oxide and nitride films the median was 0.8 too, but that range was 0.5 to 1.6, and it predicted the changes between one laboratory's films no better than assuming none. In–Zn and In–Ga–Zn oxides read 0.45 to 0.75, and no oxide of Hf or Zr could be checked. Other temperatures are nearly unchecked, and the cold values can be much lower still, as Si₃N₄'s was at 100 K.", "at_300_k_w_per_m_k": 0.567, "along_x_y_and_z_at_300_k_w_per_m_k": [0.604, 0.599, 0.499], "by_temperature_w_per_m_k": {"100 K": 0.315, "150 K": 0.412, "200 K": 0.48, "250 K": 0.529, "300 K": 0.567, "400 K": 0.621, "500 K": 0.655, "600 K": 0.678}}, "dielectric_response": {"method": "Perturbation theory in r²SCAN+rVV10 by our DFT code, on a shifted 2×2×2 mesh, with the ions' part from the harmonic modes at Γ. One soft mode can dominate that part in a cell.", "known_error": "These weren't themselves checked against measurements. In 356 oxide cells both constants were a median 2% above those of a method in VASP, whose static constant erred by about 25% against measured oxides. That one was 1.6 to 1.8 times too high for five of nine films with much La or Zr, and only 0.4 to 0.6 of the four highest measured constants, those of Nb₂O₅, SrTa₂O₆, LaLuO₃ and a bismuth borate.", "electronic_dielectric_constant": 2.56, "static_dielectric_constant": 6.82, "mean_born_charges_e": {"Ba": 2.59, "O": -1.73, "Si": 3.15}}, "run_times": ["r²SCAN+rVV10 relaxation, perturbation theory with a field and Allen–Feldman sums in our DFT code (101 atoms): 425 s on 16 vCPUs (AMD EPYC)."]}